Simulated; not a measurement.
{"formula": "YMg", "space_group": "Pm-3m", "property": "orbital make-up of the electronic states", "method": {"name": "r²SCAN, with Löwdin's projections of the states", "program": "our DFT code", "known_error": "In our tests on 61 crystals, our DFT code and VASP agreed within 0.05 eV on a centre and 1 point on a share nine times in ten, but another choice of orbitals often changes a share by 10 to 60% of itself, and typically moves a centre by 0.1 eV, or by 0.3 for an early metal's d and 0.7 for a metal's p."}, "notes": ["Our DFT code projects the states on free atoms' orbitals, made orthogonal by Löwdin's method, and our own script averages over energy, so counts and shares are approximate.", "A shell's centre is the mean energy of the middle 80% of its filled states, over all its element's atoms, and its marks are the means around their 10% and 90% points. Its count includes its share of the bonds, so a formally empty shell has one too.", "Energies are from the Fermi level, and states are counted down to −17 eV. A shell may have gaps between its marks, so its centre is a mean and needn't be a level. Weight in a distant band can pull a mark far out, and the centre too.", "Densities of states are of both spins, and are converged to about 5%, except beside narrow peaks and in dips. Those at the Fermi level are averaged over about 0.1 eV, so beside a steep edge they take in its tail.", "The rest of the states lies in shells that aren't named, such as most elements' outer s, or in no orbital, as between the atoms. Most metals' empty p shells aren't projected on, so their neighbours' counts and shares take in part of that weight.", "The d shell of Y is wide enough to take in part of the neighbours' states, so its weight in the filled states and at the Fermi level can be too high."], "values": {"filled_shells": {"Y 4d": {"electrons_per_atom": 2.4, "centre_eV": -1.06, "lower_mark_eV": -2.7, "upper_mark_eV": -0.1}}, "states_at_the_fermi_level_per_eV_per_atom": 1.2, "mean_states_per_eV_per_atom_in_ranges_from_the_fermi_level": {"−1.5 to 0 eV": 0.85, "−0.3 to 0 eV": 1.24, "0 to 0.3 eV": 0.93, "0 to 1.5 eV": 0.78}, "shares_at_the_fermi_level_percent": {"Y 4d": 78, "the rest": 22}, "states_at_the_fermi_level_per_eV_per_atom_of_its_element": {"Y 4d": 1.86}}, "structure": {"cell": {"a": 3.815}, "sites": [["Y", "1a", 0, 0, 0], ["Mg", "1b", 0.5, 0.5, 0.5]], "relaxed_in": "r²SCAN", "starting_structure": "a measured one from the Crystallography Open Database"}, "ground_state": {"method": "r²SCAN", "program": "our DFT code", "energy_above_hull_meV_per_atom": 0, "magnetic_order": "none"}, "notes_on_the_results": {"notes": ["Within 1.5 eV of the Fermi level the density of states, per eV and atom and averaged over about 0.1 eV, is highest (1.33) at −0.10 eV. It stays above half of that from −1.23 to +0.33 eV. Within 1.5 eV of the Fermi level it is lowest (0.40) at the lower end of that range."]}, "run_times": {"this_property": ["Our DFT code, r²SCAN single point with density of states (2 atoms, 9×9×9 k-mesh, 17×17×17 k-mesh for the density of states): 7 s on 4 vCPUs (Intel Xeon)."]}}